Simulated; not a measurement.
{"formula": "LaYAgZn", "space_group": "P4mm", "property": "optical response and colour of a metal", "method": {"name": "r²SCAN", "program": "dft", "known_error": "In our tests on 21 metals, its reflectance near 633 nm missed the measured one by 4 percentage points in the median, but by 19 to 28 in copper, TiN and AuAl₂, and in an earlier test by 38 in VN."}, "notes": ["The spectrum is that of independent particles, without local fields or spin–orbit coupling. The free electrons' damping isn't calculated, but taken as 0.1 eV. The transitions between bands are smeared by 0.1 eV, and their lifetimes, which would smooth peaks and dips, are left out.", "A reflectance is a flat surface's at normal incidence, and the colour is that of its mirror reflection in daylight. They and ε are means over polarisations. The film is free-standing and has that mean ε, and the sunlight is AM1.5G. The sphere is far smaller than the wavelength, and a value for a range is a mean over photon energy. The dip is the lowest clear local minimum from 390 to 750 nm, and its place is only rough.", "r²SCAN puts the filled d bands of Ag too high, so any transitions from them begin too low, in a true metal by some tenths of an eV. These are the figures of the magnetic order that is given, and can change much with that order. The plasma energy and colour can be far off if the moments are false. r²SCAN misplaces the f levels of La, so the transitions from or to them are unreliable.", "The lowest plasmon is taken as the first energy at which ε₁ rises through zero with an ε₂ under 2, or under 5 if that zero is sharp. The strongest peak of energy loss can lie far higher. Over 8 eV ε₁ often grazes zero, so the plasmon can be many eV wide, and another zero could have counted. Its energy hasn't been tested against measurement."], "caution": "The crystal's structure or ground state is in some doubt; see the notes after the results.", "structure": {"cell": {"a": 3.659, "c": 7.487}, "sites": [["La", "1a", 0, 0, 0], ["Y", "1a", 0, 0, 0.4861], ["Ag", "1b", 0.5, 0.5, 0.7119], ["Zn", "1b", 0.5, 0.5, 0.2655]], "relaxed_in": "r²SCAN", "starting_structure": "a calculated one from the Alexandria database"}, "values": {"unscreened_plasma_energy_of_free_electrons_eV": 3.55, "least_unscreened_plasma_energy_over_polarisations_eV": 3.29, "polarisation_of_plasmon_and_onset": "across c", "lowest_plasmon_eV": 11.56, "interband_onset_eV": null, "reflectance_percent": {"450 nm": 55, "550 nm": 52, "633 nm": 56, "650 nm": 56}, "permittivity_at_633_nm": {"ε1": -4.5, "ε2": 15}, "dip_in_reflectance": {"wavelength_nm": 490, "reflectance_percent": 48}, "interband_ε2": {"0.5 eV": 67, "0.75 eV": 55, "1 eV": 35, "1.25 eV": 28, "1.5 eV": 20, "2 eV": 15, "3 eV": 8.5, "5 eV": 5.7}, "plasmonic_quality_−ε1/ε2_at_633_nm": 0.3, "colour_CIELAB": {"L*": 78, "a*": 5, "b*": 0, "C*": 5}, "sunlight_absorbed_by_an_opaque_piece_percent": 40, "daylight_through_a_10_nm_film_percent": 33, "width_of_hyperbolic_range_eV": 0.0, "absorption_of_a_small_sphere_in_water_um2_per_um3": {"400 to 700 nm": 22, "700 to 1350 nm": 6.0}, "mean_interband_ε2_from_800_to_2500_nm": 39}, "ground_state": {"method": "r²SCAN", "program": "dft", "energy_above_hull_meV_per_atom": 7, "magnetic_order": "ferromagnetic", "kind_of_order_is_decided_in_this_method": false}, "notes_on_the_results": {"notes": ["The free electrons' plasma energy is 3.55 eV (3.7 across c and 3.3 along c). The plasmon is given for light polarised across c, where the crystal conducts best. With the transitions between bands, the lowest plasmon lies at 11.56 eV, where that polarisation's ε₁ rises through zero and ε₂, with the free electrons' part, is 0.38.", "For light polarised across c, the ε₂ of the transitions between bands is already over 1 at 0.3 eV, the lowest energy that is looked at, so no onset is given. A clear window, in which it stays under 1 just above the plasmon, is looked for only where the plasmon lies under 5 eV.", "The absorption of a small sphere of it in water has no strong, clear peak between 0.5 and 5 eV, but rises to 85 μm² per μm³ by 5 eV. The sphere's plasmon needs ε₁ near −3.5 and a small ε₂.", "From 4.66 eV to 4.77 eV, ε₁ is negative for one polarisation and positive for another. But to count as hyperbolic it has to be larger in size than ε₂ in both, and no such range is 0.05 eV wide. Within that stretch it comes nearest at 4.72 eV, where ε is −0.74 + 7.5i across c and 0.24 + 6.3i along c.", "The remaining notes are on the crystal's structure and ground state.", "The magnetic order is undecided, since a rougher run with opposed spins, which are slight within the atomic spheres, ended near or below parallel spins and wasn't followed up. DFT often gives a metal weak moments that the real one lacks, so this one's may not be real."]}, "run_times": {"this_property": ["r²SCAN single point with independent-particle optics (4 atoms, 2,028 k-points, 1,014-point k-mesh for the optics, 74 bands, k·p interpolation between the k-points, spin-polarised): 2.4 min on 4 vCPUs (AMD EPYC)."]}}